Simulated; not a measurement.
{"formula": "Zr3TaNi2", "space_group": "Fmm2", "property": "optical response and colour of a metal", "method": {"name": "r²SCAN", "program": "dft", "known_error": "In our tests on 21 metals, its reflectance near 633 nm missed the measured one by 4 percentage points in the median, but by 19 to 28 in copper, TiN and AuAl₂, and in an earlier test by 38 in VN."}, "notes": ["The spectrum is that of independent particles, without local fields or spin–orbit coupling. The free electrons' damping isn't calculated, but taken as 0.1 eV. The transitions between bands are smeared by 0.1 eV, and their lifetimes, which would smooth peaks and dips, are left out.", "A reflectance is a flat surface's at normal incidence, and the colour is that of its mirror reflection in daylight. They and ε are means over polarisations. The film is free-standing and has that mean ε, and the sunlight is AM1.5G. The sphere is far smaller than the wavelength, and a value for a range is a mean over photon energy.", "The lowest plasmon is taken as the first energy at which ε₁ rises through zero with an ε₂ under 2, or under 5 if that zero is sharp. The strongest peak of energy loss can lie far higher. Over 8 eV ε₁ often grazes zero, so the plasmon can be many eV wide, and another zero could have counted. Its energy hasn't been tested against measurement."], "values": {"unscreened_plasma_energy_of_free_electrons_eV": 3.14, "least_unscreened_plasma_energy_over_polarisations_eV": 2.98, "polarisation_of_plasmon_and_onset": "none, as they are those of the mean ε", "lowest_plasmon_eV": 17.62, "interband_onset_eV": null, "reflectance_percent": {"450 nm": 53, "550 nm": 63, "633 nm": 65, "650 nm": 65}, "permittivity_at_633_nm": {"ε1": -9.3, "ε2": 25}, "interband_ε2": {"0.5 eV": 121, "0.75 eV": 84, "1 eV": 59, "1.25 eV": 47, "1.5 eV": 34, "2 eV": 24, "3 eV": 16, "5 eV": 8.5}, "plasmonic_quality_−ε1/ε2_at_633_nm": 0.38, "colour_CIELAB": {"L*": 83, "a*": -1, "b*": 7, "C*": 7}, "sunlight_absorbed_by_an_opaque_piece_percent": 34, "daylight_through_a_10_nm_film_percent": 21, "width_of_hyperbolic_range_eV": 0.0, "absorption_of_a_small_sphere_in_water_um2_per_um3": {"400 to 700 nm": 15, "700 to 1350 nm": 3.5}, "mean_interband_ε2_from_800_to_2500_nm": 65}, "structure": {"cell": {"a": 5.124, "b": 8.957, "c": 9.116}, "sites": [["Zr", "4a", 0, 0, 0], ["Zr", "8c", 0, 0.1614, 0.3381], ["Ta", "4a", 0, 0, 0.6764], ["Ni", "8b", 0.25, 0.25, 0.091]], "relaxed_in": "r²SCAN", "starting_structure": "a calculated one from the Open Quantum Materials Database"}, "ground_state": {"method": "r²SCAN", "program": "dft", "energy_above_hull_meV_per_atom": 50, "magnetic_order": "none"}, "notes_on_the_results": {"notes": ["The free electrons' plasma energy is 3.14 eV (3.3 along a, 3.0 along b and 3.2 along c). The mean ε₁ first rises through zero at 9.98 eV, but with an ε₂ of 2.8 that is too damped to count as a plasmon. With such a loss a zero counts only if its width is under a fifth of its energy, and this one's width is 8.19 eV. The lowest zero that is sharp, or has little loss, is the plasmon at 17.62 eV.", "The mean ε₂ of the transitions between bands is already over 1 at 0.3 eV, the lowest energy that is looked at, so no onset is given. A clear window, in which it stays under 1 just above the plasmon, is looked for only where the plasmon lies under 5 eV.", "At 633 nm, depending on the polarisation, it reflects 69% along a, 61% along b and 64% along c, a contrast of 8 points.", "The absorption of a small sphere of it in water has no strong, clear peak between 0.5 and 5 eV, but rises to 61 μm² per μm³ by 5 eV. The sphere's plasmon needs ε₁ near −3.5 and a small ε₂.", "From 0.3 eV, the lowest energy that is looked at, to 0.62 eV, ε₁ is negative for one polarisation and positive for another, and that is the widest of several such stretches. But to count as hyperbolic it has to be larger in size than ε₂ in both, and no such range is 0.05 eV wide. Within that stretch it comes nearest at 0.47 eV, where ε is 12 + 128i along a, −22 + 136i along b and −37 + 148i along c."]}, "run_times": {"this_property": ["r²SCAN single point with independent-particle optics (6 atoms, 640 k-points, 320-point k-mesh for the optics, 106 bands, k·p interpolation between the k-points): 3.0 min on 4 vCPUs (Intel Xeon)."]}}